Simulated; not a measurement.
{"formula": "Zr6SiSb2", "space_group": "P-62m", "property": "relaxed structure and formation energy", "method": {"name": "r²SCAN", "program": "dft", "known_error": "On compounds other than oxides and halides in our tests, it missed measured formation enthalpies by 0.06 eV per atom and volumes by 1.6% on average. Its competing phases and elements may have used any of our builds. Put on one zero, their energies agreed within 0.13 meV per atom in nine of ten, but about one magnetic run in fifty ended in another state."}, "notes": ["A learned potential took the relaxation's first steps, and DFT finished it. No distortion of lower symmetry was looked for, except any that an order of spins or orbitals brings, so the crystal may be unstable against one.", "The values with spin–orbit coupling rest on a further run, with no atom moved. All the others leave it out.", "The hull is built from a list of measured and predicted phases of these elements, in the same method. Most of those were relaxed by a learned potential and then loosely by DFT, which in a few left the potential's cell as it was.", "In our tests the cohesive energies of 22 transition metals missed by 0.4 eV per atom on average, and a compound carries its elements' errors in proportion.", "The states at the Fermi level are averaged over about 0.1 eV.", "A label such as Zr1 counts that element's sites, in the structure's order.", "The formation energy is relative to ω-Zr (lower in r²SCAN than its usual form), diamond Si and rhombohedral Sb.", "Our list of phases has no other structure of this formula, so none was compared."], "values": {"formation_energy_eV_per_atom": -0.815, "energy_above_hull_meV_per_atom": 0, "cohesive_energy_eV_per_atom": 5.69, "band_gap_eV": 0.0, "states_at_fermi_level_per_eV_per_atom": 0.31, "unenhanced_sommerfeld_coefficient_mJ_per_K2_per_mol_of_atoms": 0.73, "density_g_per_cm3": 6.95, "volume_Å3_per_atom": 21.74, "magnetic_order": "none", "formation_energy_with_spin_orbit_eV_per_atom": -0.815, "band_gap_with_spin_orbit_eV": 0.0, "states_at_fermi_level_with_spin_orbit_per_eV_per_atom": 0.31, "dimensions_of_bonding": 3, "is_polar": false, "nearest_neighbours_Å": {"Zr–Si": 2.69, "Zr–Sb": 2.93}, "neighbours": {"Zr1": "1 Si at 2.99 Å, 4 Sb at 3.05 Å and 6 Zr (4 at 3.28 and 2 at 3.38 Å)", "Zr2": "2 Si at 2.69 Å, 2 Sb at 2.93 Å and 8 Zr (2 at 3.16, 4 at 3.28 and 2 at 3.38 Å)", "Si": "9 Zr (6 at 2.69 and 3 at 2.99 Å) [tricapped trigonal prism]", "Sb": "9 Zr (3 at 2.93 and 6 at 3.05 Å)"}, "shortest_distances_of_other_pairs_Å": {"Si–Si": 3.95, "Sb–Sb": 3.95}, "lowest_mixture_of_other_formulas": [{"formula": "Zr5SiSb2", "space_group": "I4/mcm", "share_of_atoms": 0.444, "formation_energy_eV_per_atom": -0.864, "structure_is_by_analogy": true}, {"formula": "Zr3Sb", "space_group": "I-4", "share_of_atoms": 0.333, "formation_energy_eV_per_atom": -0.577, "structure_is_from": "the Materials Project"}, {"formula": "Zr5Si2Sb", "space_group": "I4/mcm", "share_of_atoms": 0.222, "formation_energy_eV_per_atom": -0.895, "structure_is_from": "Alexandria"}], "energy_above_that_mixture_meV_per_atom": -39}, "structure": {"cell": {"a": 7.563, "c": 3.949}, "sites": [["Zr", "3f", 0.3958, 0, 0], ["Zr", "3g", 0.7586, 0, 0.5], ["Si", "1a", 0, 0, 0], ["Sb", "2d", "1/3", "2/3", 0.5]], "relaxed_in": "r²SCAN", "before_relaxation": {"source": "a calculated one from the Open Quantum Materials Database", "space_group": "P-62m", "cell": {"a": 7.581, "c": 3.945}, "sites": [["Zr", "3f", 0.3958, 0, 0], ["Zr", "3g", 0.758, 0, 0.5], ["Si", "1a", 0, 0, 0], ["Sb", "2d", "1/3", "2/3", 0.5]]}}, "notes_on_the_results": {"notes": ["The relaxed crystal is itself among the listed phases, one from OQMD.", "No lower state came from starting with parallel spins."]}, "run_times": {"relaxation_and_ground_state": ["The learned potential PET-MAD, first guess at the structure, which DFT may not use (9 atoms): 12 s on 4 vCPUs (AMD EPYC).", "r²SCAN single point, 5 runs (9 atoms): from 7 s (225 k-points, light settings) to 27 s (637 k-points) on 4 vCPUs, summing to 84 s.", "r²SCAN relaxation (9 atoms, 250 k-points, 6 steps): 28 s on 4 vCPUs (Intel Xeon).", "r²SCAN single point with band energies (9 atoms, 270 k-points, bands at 128 k-points): 10 s on 16 vCPUs (AMD EPYC).", "r²SCAN single point with density of states (9 atoms, 128 k-points, 1,024-point k-mesh for the density of states): 31 s on 4 vCPUs (Intel Xeon).", "r²SCAN+SOC single point with density of states (9 atoms, 128 k-points, 1,024-point k-mesh for the density of states): 37 s on 16 vCPUs (Intel Xeon).", "Together these used 23 vCPU-minutes."]}}